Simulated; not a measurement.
{"formula": "Zr4CuSi4", "space_group": "C2/m", "property": "surface energy and work function", "of": {"face": "(1 1 2)", "termination": "Si, with ZrSi at 0.24 Å beneath it as cut"}, "method": {"name": "r²SCAN on a slab", "program": "dft", "known_error": "In our r²SCAN tests, work functions were 0.2 eV too low on average and up to 0.7 (37 faces of 16 crystals), and five elements' mean surface energies within 21% of measurement; compounds' are untested."}, "notes": ["The surface stress is rough: in our test on one face of a metal, it went from 0.8 to 1.9 N/m with the mesh and the thickness.", "The cut breaks 19.8 Zr–Si (2.74 to 2.89 Å), 9.9 Zr–Zr (3.30 to 3.44 Å), 6.6 Zr–Cu (3.08 to 3.12 Å), 3.3 Cu–Si (2.38 Å) and 1.6 Si–Si (2.43 Å) bonds per nm², for the two new faces together.", "The slab is bare and stoichiometric. A learned potential (PET-OMat) chose its cut and starting positions, from which r²SCAN relaxed it. A reconstruction may have been missed, and no other thickness was tried."], "structure": {"cell": {"a": 9.83, "b": 3.783, "c": 8.698, "beta": 109.44}, "sites": [["Zr", "4i", 0.1085, 0, 0.3802], ["Zr", "4i", 0.2442, 0, 0.8424], ["Cu", "2a", 0, 0, 0], ["Si", "4i", 0.3876, 0, 0.386], ["Si", "4i", 0.4639, 0, 0.1482]], "relaxed_in": "r²SCAN", "starting_structure": "a guess, made by putting other elements into another crystal's structure, and relaxing or resizing it with learned potentials", "slab": {"atoms": 45, "thickness_A": 12.6, "surface_cell": {"a": 5.27, "b": 11.53, "gamma": 90.1}}}, "values": {"surface_energy_J_per_m2": 1.81, "work_function_eV": 4.12, "tensile_surface_stress_averaged_over_directions_N_per_m": 2.0, "outer_atoms_move_out_from_slab_middle_A": {"Si": 0.02}}, "ground_state": {"method": "r²SCAN", "program": "dft", "energy_above_hull_meV_per_atom": 0, "magnetic_order": "none"}, "run_times": {"this_property": ["The learned potential PET-OMat, first guess at the structure, which DFT may not use (9 atoms): 9 s on 4 vCPUs (AMD EPYC).", "The learned potential PET-OMat, screening and relaxations of candidate slabs, 3 runs (at most 112 atoms): from 21 s (1 face) to 3.5 min (16 faces) on 16 vCPUs, summing to 4.2 min.", "r²SCAN relaxation in a fixed cell, 4 runs (cell with vacuum): from 15 s (18 atoms, 100 k-points, 5 steps) to 80 s (45 atoms, 28 k-points, 5 steps) on 16 vCPUs, summing to 3.1 min.", "r²SCAN single point, 8 runs: from 26 s (9 atoms, 1,800 k-points) to 49 s (45 atoms, 55 k-points, cell with vacuum) on 16 vCPUs, summing to 4.7 min.", "Together these used 3.2 vCPU-hours.", "These runs were for 4 cuts of its faces together."]}}